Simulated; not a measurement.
{"formula": "Ni2ZnGa", "space_group": "P4/mmm", "property": "orbital make-up of the electronic states", "method": {"name": "r²SCAN, with Löwdin's projections of the states", "program": "our DFT code", "known_error": "In our tests on 61 crystals, our DFT code and VASP agreed within 0.05 eV on a centre and 1 point on a share nine times in ten, but another choice of orbitals often changes a share by 10 to 60% of itself, and typically moves a centre by 0.1 eV, or by 0.3 for an early metal's d and 0.7 for a metal's p."}, "notes": ["Our DFT code projects the states on free atoms' orbitals, made orthogonal by Löwdin's method, and our own script averages over energy, so counts and shares are approximate.", "A shell's centre is the mean energy of the middle 80% of its filled states, over all its element's atoms, and its marks are the means around their 10% and 90% points. Its count includes its share of the bonds, so a formally empty shell has one too.", "In our tests against measurement (in arXiv:1505.05245 and arXiv:2007.11150), r²SCAN put the d states of Zn and Cd 1.6 to 3.2 eV too high.", "Energies are from the Fermi level, and states are counted down to −12 eV, or −17 for Zn 3d, Ga 4s and Ga 4p. A shell may have gaps between its marks, so its centre is a mean and needn't be a level. Weight in a distant band can pull a mark far out, and the centre too.", "Densities of states are of both spins, and are converged to about 5%, except beside narrow peaks and in dips. Those at the Fermi level are averaged over about 0.1 eV, so beside a steep edge they take in its tail.", "The rest of the states lies in shells that aren't named, such as most elements' outer s, or in no orbital, as between the atoms. Most metals' empty p shells aren't projected on, so their neighbours' counts and shares take in part of that weight."], "caution": "The crystal's structure or ground state is in some doubt; see the notes after the results.", "values": {"filled_shells": {"Ni 3d": {"electrons_per_atom": 9.0, "centre_eV": -2.01, "lower_mark_eV": -3.7, "upper_mark_eV": -1.0}, "Zn 3d": {"electrons_per_atom": 10.0, "centre_eV": -7.59, "lower_mark_eV": -7.9, "upper_mark_eV": -6.9}, "Ga 4s": {"electrons_per_atom": 1.3, "centre_eV": -7.73, "lower_mark_eV": -10.5, "upper_mark_eV": -3.9}, "Ga 4p": {"electrons_per_atom": 2.8, "centre_eV": -4.49, "lower_mark_eV": -8.5, "upper_mark_eV": -1.3}}, "states_at_the_fermi_level_per_eV_per_atom": 0.51, "mean_states_per_eV_per_atom_in_ranges_from_the_fermi_level": {"−1.5 to 0 eV": 0.97, "−0.3 to 0 eV": 0.69, "0 to 0.3 eV": 0.45, "0 to 1.5 eV": 0.31}, "shares_at_the_fermi_level_percent": {"Ni 3d": 64, "Ga 4p": 17, "Ga 4s": 3, "Zn 3d": 1, "the rest": 15}, "states_at_the_fermi_level_per_eV_per_atom_of_its_element": {"Ni 3d": 0.66, "Zn 3d": 0.012, "Ga 4s": 0.056, "Ga 4p": 0.35}}, "structure": {"cell": {"a": 4.01, "c": 2.921}, "sites": [["Ni", "2e", 0, 0.5, 0.5], ["Zn", "1a", 0, 0, 0], ["Ga", "1c", 0.5, 0.5, 0]], "relaxed_in": "r²SCAN", "starting_structure": "a calculated one from the Open Quantum Materials Database"}, "ground_state": {"method": "r²SCAN", "program": "our DFT code", "energy_above_hull_meV_per_atom": 11, "magnetic_order": "none"}, "notes_on_the_results": {"notes": ["Within 1.5 eV of the Fermi level the density of states, per eV and atom and averaged over about 0.1 eV, is highest (2.84) at the lower end of that range. Within 1.5 eV of the Fermi level it is lowest (0.20) at the upper end of that range.", "The remaining notes are on the crystal's structure and ground state.", "The crystal's relaxation began in space group Cmmm with 4 atoms in the primitive cell, and ended within 0.03 Å of the higher symmetry of space group P4/mmm.", "Another structure of this formula, one from the Materials Project in space group Fm-3m, lies 8 meV per atom below the crystal."]}, "run_times": {"this_property": ["Our DFT code, r²SCAN single point with density of states (4 atoms, 972 k-points, 5,632-point k-mesh for the density of states): 22 s on 4 vCPUs (Intel Xeon)."]}}